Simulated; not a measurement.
{"formula": "SrMgPd2Ga2", "space_group": "P-3m1", "property": "electric field gradients and quadrupole couplings", "method": {"name": "r²SCAN", "program": "our DFT code", "known_error": "In our tests on 74 crystals, 83 quadrupole couplings of various elements lay typically 10% from the measured ones, and within 25% four times in five, though small ones can be far off."}, "notes": ["The gradients are for atoms at rest. Vzz is the tensor's principal value of largest size. A coupling is the size of eQVzz/h, for the isotope's tabulated quadrupole moment Q (Stone, IAEA, INDC(NDS)-0833, 2021).", "The gradient at Pd is what is left of large parts that cancel. In our repeats of gradients over 0.3 × 10²¹ V/m² that passed our other checks, our DFT code's and VASP's sizes differed by over a quarter at 3 of 36 sites of Pd and 12 of 55 of Pt."], "caution": "Some of these results are doubtful; see the notes after them.", "structure": {"cell": {"a": 4.396, "c": 7.331}, "sites": [["Sr", "1a", 0, 0, 0], ["Mg", "1b", 0, 0, 0.5], ["Pd", "2d", "1/3", "2/3", 0.3346], ["Ga", "2d", "1/3", "2/3", 0.696]], "relaxed_in": "r²SCAN", "starting_structure": "a calculated one from the Alexandria database"}, "values": {"sites": {"Sr": {"Vzz_1e21_V_per_m2": -3.15, "asymmetry": 0.0, "isotope": "87Sr", "quadrupole_coupling_size_MHz": 23.2, "highest_NQR_line_MHz": 3.87}, "Mg": {"Vzz_1e21_V_per_m2": 1.32, "asymmetry": 0.0, "isotope": "25Mg", "quadrupole_coupling_size_MHz": 6.34, "highest_NQR_line_MHz": 1.9}, "Pd": {"Vzz_1e21_V_per_m2": 2.57, "asymmetry": 0.0, "isotope": "105Pd", "quadrupole_coupling_size_MHz": 41.1, "highest_NQR_line_MHz": 12.3}, "Ga": {"Vzz_1e21_V_per_m2": 5.02, "asymmetry": 0.0, "Vzz_axis": "along c (towards a neighbouring Pd)", "isotope": "69Ga", "quadrupole_coupling_size_MHz": 20.8, "highest_NQR_line_MHz": 10.4}}}, "ground_state": {"method": "r²SCAN", "program": "our DFT code", "energy_above_hull_meV_per_atom": 6, "magnetic_order": "none"}, "notes_on_the_results": {"notes": ["By Löwdin's projections, Ga's p orbital along the axis of Vzz holds 0.79 electrons, and the two across it 0.87 each on average. These counts move charge from anions to cations, so they compare only between sites with like neighbours, and to about 0.03 electron. In our tests an imbalance of under 0.2 electron followed the gradient poorly.", "At Sr, Mg and Pd, a coarser mesh of k-points may change the gradient by up to a quarter, or by 0.04 × 10²¹ V/m² where it is small."]}, "run_times": {"this_property": ["Our DFT code, r²SCAN single point with electric field gradients (6 atoms, 3,600 k-points): 16 s on 16 vCPUs (AMD EPYC).", "Our DFT code, r²SCAN single point with electric field gradients (6 atoms, 1,944 k-points): 23 s on 4 vCPUs (AMD EPYC).", "Our DFT code, r²SCAN single point (6 atoms, 847 k-points): 17 s on 4 vCPUs (AMD EPYC).", "Together these used 6.9 vCPU-minutes."]}}